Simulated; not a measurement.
{"material": "amorphous Zr₆₅Nb₁₉Ta₁₆", "family": "amorphous metals", "design": {"base": "Zr", "second": "Nb", "second_percent": 19, "third": "Ta", "third_percent": 16, "fourth": null, "fourth_percent": 0}, "nominal_atomic_percent": {"Nb": 19.0, "Ta": 16.0, "Zr": 65.0}, "method": "One cell of this glass, which learned potentials quenched from the melt and DFT then relaxed. One cell's values scatter about the glass's. So fast a quench leaves more disorder than a real glass has, and the composition may really crystallise or unmix. VASP then calculated the cells in r²SCAN at one k-point, without spin. A cell counts as relaxed if no force is over 0.15 eV/Å. For the moduli, our DFT code relaxed the atoms of this cell further, to a tolerance of 0.01 eV/Å, in r²SCAN at one k-point, at VASP's volume and with spin treated as in VASP. No atom moved by more than 0.06 Å. Our DFT code then relaxed the atoms again under each of six strains, at ±1%. A cell gives no moduli if an atom then moves by over 0.15 Å. One k-point is coarse for a metal, so a finer mesh could move the moduli either way. The moduli are Voigt's averages, an upper bound. Neighbours are counted within the mean of their solid-angle shells, and their means are over the atoms. The mean bond length averages each kind of bond's median. The formation energy is from the elements' crystals and molecules, whose runs had their own cutoff and k-meshes, with no correction.", "check_against_measurements": {"summary": "Against measurements on amorphous metals, this method's mean error, and its root-mean-square error in a change, were: density 3% high and 9% (31 cases); Young's modulus 9% low and 17% (58 cases, and 2 with no value). Over amorphous materials of all sorts, they were 1% high and 2% for 50 bond lengths, and 1% high and 13% for 53 coordination numbers. No formation energy or thermal conductivity was compared. Magnetisations were compared almost only for alloys rich in Fe, Co and Ni. The spins start parallel, so a dilute alloy can keep a moment here and really be no ferromagnet, as Co₄₅Y₅₅ did, with 0.12 T. Moduli for which DFT relaxed the atoms under strain, as here, weren't compared with measurements. In those that were, a learned potential proposed how the atoms shift, which relaxes them less fully, and so gives stiffer values. So this record's method is probably further below measured moduli, on average, than that comparison shows.", "properties": {"density": {"bar": "missed, with an error in a change of 9%, against a bar of 5.5% and 80% for predicting no change", "least_change_taken_as_resolved": "10%"}, "Young's modulus": {"bar": "unchecked", "least_change_taken_as_resolved": "22%"}}}, "atoms_in_the_cell": {"Nb": 18, "Ta": 16, "Zr": 63}, "density_g_per_cm3": 8.165, "youngs_modulus_gpa": 58.43, "mean_coordination": 12.474, "mean_bond_length_angstrom": 3.132, "formation_energy_ev_per_atom": 0.169, "bulk_modulus_gpa": 105.899, "shear_modulus_gpa": 20.749, "failures": [], "structure_from_the_learned_potential": {"cubic_cell_side_angstrom": 12.82, "positions_angstrom": {"Nb": [[9.468, 8.528, 1.056], [10.028, 1.314, 6.016], [10.311, 4.215, 6.116], [6.911, 7.757, 12.804], [5.157, 3.354, 6.342], [10.034, 6.906, 7.807], [2.6, 6.695, 8.659], [0.075, 12.128, 0.078], [5.34, 7.811, 8.576], [4.068, 1.76, 8.309], [3.969, 11.755, 7.234], [6.123, 2.176, 3.922], [11.187, 1.428, 0.358], [1.289, 5.509, 11.31], [5.242, 12.621, 9.599], [7.235, 5.584, 7.679], [1.078, 8.007, 10.591], [6.316, 4.868, 4.006]], "Ta": [[1.466, 9.289, 2.187], [3.317, 7.725, 3.767], [9.969, 3.768, 0.925], [11.854, 6.542, 5.593], [11.475, 12.317, 7.726], [0.704, 8.816, 4.867], [10.578, 9.003, 6.083], [10.975, 5.168, 3.231], [7.789, 8.462, 6.875], [5.117, 12.322, 0.092], [8.711, 9.483, 11.518], [0.122, 0.877, 5.564], [8.756, 11.285, 6.528], [7.81, 3.182, 6.217], [7.788, 7.626, 9.708], [1.849, 6.335, 5.949]], "Zr": [[10.336, 11.898, 11.447], [4.083, 7.305, 11.267], [4.451, 4.688, 9.07], [1.506, 1.887, 12.765], [8.579, 9.693, 3.957], [11.254, 8.386, 3.135], [9.43, 4.303, 8.977], [5.918, 10.298, 5.517], [1.03, 11.053, 6.58], [6.801, 2.617, 8.995], [9.091, 5.841, 11.82], [6.41, 0.485, 6.591], [11.647, 3.989, 11.232], [8.798, 6.449, 5.024], [1.523, 0.505, 8.198], [1.479, 1.836, 2.995], [9.059, 0.59, 8.731], [12.085, 9.458, 12.797], [5.653, 9.924, 11.256], [4.928, 6.216, 1.665], [4.316, 2.073, 1.684], [6.479, 5.185, 10.997], [8.746, 3.312, 3.501], [7.81, 1.028, 1.242], [0.27, 4.03, 1.289], [11.735, 6.465, 0.554], [3.382, 4.327, 3.858], [0.264, 11.725, 3.071], [2.105, 7.107, 0.673], [0.139, 8.373, 7.832], [2.311, 3.553, 6.918], [11.077, 7.486, 10.499], [4.93, 6.334, 6.06], [6.3, 8.01, 3.544], [11.079, 11.475, 4.844], [8.325, 0.066, 4.02], [6.809, 10.577, 8.581], [11.217, 1.643, 3.229], [2.432, 10.023, 12.178], [12.2, 0.997, 10.441], [3.363, 1.029, 5.207], [3.044, 10.732, 4.232], [3.631, 4.403, 12.422], [5.124, 2.118, 11.466], [0.141, 10.79, 9.998], [11.942, 2.512, 7.961], [0.143, 3.799, 4.995], [12.778, 5.374, 8.397], [3.294, 8.823, 6.568], [8.909, 2.478, 11.373], [8.403, 6.14, 2.068], [7.485, 12.505, 11.303], [0.847, 6.304, 3.225], [2.742, 12.161, 1.538], [6.793, 3.832, 0.934], [9.926, 9.891, 8.851], [3.112, 9.944, 9.303], [7.294, 10.666, 1.083], [1.817, 3.12, 9.947], [4.462, 9.438, 1.483], [10.195, 11.464, 1.671], [5.503, 12.255, 3.095], [2.705, 12.755, 10.955]]}}, "structure_relaxed_by_dft": {"cubic_cell_side_angstrom": 12.801, "positions_angstrom": {"Nb": [[9.443, 8.494, 1.001], [10.196, 1.307, 5.89], [10.277, 4.223, 6.011], [6.807, 7.812, 0.065], [5.261, 3.376, 6.224], [9.998, 6.888, 7.744], [2.561, 6.596, 8.702], [0.128, 12.142, 0.08], [5.371, 7.78, 8.585], [4.136, 1.868, 8.234], [3.879, 11.765, 7.261], [6.248, 2.143, 3.827], [11.274, 1.39, 0.452], [1.238, 5.502, 11.326], [5.229, 12.738, 9.538], [7.24, 5.595, 7.48], [1.142, 7.996, 10.617], [6.285, 4.763, 4.007]], "Ta": [[1.446, 9.218, 2.237], [3.313, 7.749, 3.835], [9.946, 3.738, 0.859], [11.835, 6.49, 5.587], [11.56, 12.264, 7.883], [0.693, 8.747, 4.895], [10.505, 8.911, 6.04], [10.944, 5.151, 3.129], [7.642, 8.404, 6.797], [5.283, 12.688, 0.236], [8.526, 9.499, 11.465], [0.201, 0.814, 5.609], [8.544, 11.159, 6.476], [7.969, 2.993, 6.301], [7.904, 7.519, 9.602], [1.811, 6.271, 6.007]], "Zr": [[10.275, 11.804, 11.541], [4.145, 7.389, 11.211], [4.613, 4.79, 8.91], [1.477, 2.093, 12.519], [8.473, 9.634, 3.924], [11.192, 8.354, 3.161], [9.399, 4.411, 9.008], [5.789, 10.22, 5.379], [1.044, 10.985, 6.681], [6.906, 2.646, 8.973], [9.122, 5.9, 11.813], [6.319, 0.473, 6.579], [11.726, 4.025, 11.286], [8.846, 6.512, 4.884], [1.53, 0.538, 8.309], [1.408, 1.536, 2.877], [8.99, 0.449, 8.575], [12.047, 9.442, 12.787], [5.516, 10.157, 11.36], [4.885, 6.034, 1.729], [4.103, 2.206, 1.603], [6.58, 5.225, 10.996], [8.779, 3.261, 3.437], [8.041, 1.01, 1.287], [0.488, 4.029, 1.394], [11.781, 6.484, 0.552], [3.257, 4.237, 3.87], [0.185, 11.597, 3.091], [2.169, 7.077, 0.692], [0.09, 8.357, 7.887], [2.31, 3.535, 6.911], [11.095, 7.521, 10.461], [4.803, 6.297, 6.046], [6.277, 7.809, 3.53], [11.076, 11.37, 5.045], [8.314, 0.034, 4.135], [6.65, 10.51, 8.563], [11.203, 1.622, 3.254], [2.455, 9.985, 12.185], [12.109, 1.049, 10.455], [3.352, 1.084, 5.216], [2.908, 10.818, 4.275], [3.731, 4.567, 12.186], [5.097, 2.238, 11.363], [0.173, 10.828, 10.076], [11.754, 2.448, 7.933], [0.128, 3.71, 4.994], [12.663, 5.323, 8.329], [3.32, 8.799, 6.64], [9.006, 2.435, 11.3], [8.297, 6.055, 1.96], [7.457, 12.569, 11.229], [0.852, 6.292, 3.245], [2.801, 12.086, 1.444], [6.794, 3.664, 0.833], [9.812, 9.891, 8.826], [3.097, 9.993, 9.327], [7.255, 10.755, 1.145], [1.876, 3.278, 9.83], [4.474, 9.444, 1.645], [10.176, 11.361, 1.783], [5.387, 12.436, 3.192], [2.777, 12.76, 11.023]]}}, "run_times": ["tight r²SCAN relaxation in our DFT code, 5 runs (97 to 103 atoms): 36 to 226 s each on 16 vCPUs (AMD EPYC).", "r²SCAN relaxations in our DFT code at a strain of each sign, 26 runs (97 to 103 atoms): 62 to 162 s each on 16 vCPUs (AMD EPYC, Intel Xeon)."]}